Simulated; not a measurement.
{"formula": "BaS", "space_group": "Fm-3m", "property": "relaxed structure and ground state", "method": {"name": "SCAN", "program": "VASP 6.6.1", "in_general": "The crystal is relaxed with density functional theory in VASP, a plane-wave PAW code, using SCAN, a meta-GGA functional, with spin. DFT starts from a learned potential's guess (PET-MAD or PET-OMat) where that lies near the starting structure, and from the starting structure too where the guess goes far. A few collinear magnetic orders are tried wherever a moment survives, and the relaxation keeps the starting symmetry unless such an order lowers it. All this is at 0 K, for perfectly ordered crystals, without zero-point energy, spin–orbit coupling, a Hubbard U or long-range dispersion forces. VASP gives the energies, forces and stresses, and our own optimiser moves the atoms and the cell, with the stress corrected for the finite cutoff."}, "values": {"volume_Å3_per_atom": 33.02, "density_g_per_cm3": 4.26, "formation_energy_eV_per_atom": -2.435, "band_gap_eV": 2.57, "least_direct_gap_eV": 2.69, "magnetic_order": "none"}, "structure": {"cell": {"a": 6.416}, "sites": [["Ba", "4a", 0, 0, 0], ["S", "4b", 0.5, 0.5, 0.5]], "relaxed_in": "SCAN", "starting_structure": "a measured one from the Crystallography Open Database", "before_relaxation": {"space_group": "Fm-3m", "cell": {"a": 6.388}, "sites": [["Ba", "4a", 0, 0, 0], ["S", "4b", 0.5, 0.5, 0.5]]}}, "measured": ["Measured at an unlisted temperature: a = 6.388 Å (Wyckoff, Crystal Structures, volume 1, 1963; COD 9008600). The relaxed volume is 1.3% larger."], "notes_on_the_results": {"notes": ["Relaxed BaS: space group Fm-3m, 2 atoms in the primitive cell, 33.02 Å³ per atom, 4.26 g/cm³", "Neighbours: Ba has 6 S at 3.21 Å [BaS₆ octahedron]. S has 6 Ba at 3.21 Å.", "Formation energy: −2.435 eV per atom, from bcc Ba (space group Im-3m) and orthorhombic S₈ (space group Fddd).", "Magnetism: no moments survive from a start with parallel spins.", "Band gap (SCAN): 2.57 eV, indirect, from Γ to X. The least direct gap is 2.69 eV, at X."]}, "run_times": {"this_calculation": ["VASP, SCAN single point, 2 runs (2 atoms): 34 s (4×4×4 k-mesh, spin-polarised, light settings) and 34 s (7×7×7 k-mesh) on 4 vCPUs (AMD EPYC).", "The learned potential PET-OMat, finite-difference Hessian to precondition DFT's relaxation (2 atoms): 12 s on 4 vCPUs (AMD EPYC).", "VASP, SCAN relaxation (2 atoms, 4×4×4 k-mesh, 3 steps): 61 s on 4 vCPUs (AMD EPYC).", "VASP, SCAN single point with band energies (2 atoms, 5×5×5 k-mesh, bands at 66 k-points): 92 s on 4 vCPUs (AMD EPYC).", "Together these used 16 vCPU-minutes."]}}